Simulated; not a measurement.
{"formula": "NbTe4", "space_group": "P4/ncc", "property": "surface energy and work function", "of": {"face": "(1 0 1)", "termination": "Te (out of NbTe5), with half a plane of Nb2Te8 at 1.42 Å, Te at 2.46 Å, NbTe4 (out of NbTe5) at 2.73 Å and NbTe at 2.87 Å beneath it as cut"}, "method": {"name": "r²SCAN+rVV10 on a slab", "program": "dft"}, "notes": ["The cut isn't flat, but goes round some atoms.", "The cut breaks 5.7 Te–Te (2.92 to 3.10 Å) and 3.8 Nb–Te (2.98 Å) bonds per nm², for the two new faces together.", "The slab is bare and stoichiometric. A learned potential (PET-OMat) chose its cut and starting positions, from which r²SCAN+rVV10 relaxed it, with its middle held.", "The values leave out spin–orbit coupling."], "caution": "Some of these results are doubtful; see the notes after them.", "values": {"surface_energy_J_per_m2": null, "work_function_eV": null}, "structure": {"origin_choice": 2, "cell": {"a": 9.265, "c": 20.74}, "sites": [["Nb", "4c", 0.25, 0.25, 0.069], ["Nb", "4c", 0.25, 0.25, 0.2638], ["Nb", "4c", 0.25, 0.25, 0.4155], ["Te", "16g", 0.0062, 0.1653, 0.3354], ["Te", "16g", 0.011, 0.1569, 0.9969], ["Te", "16g", 0.0342, 0.1529, 0.6662]], "relaxed_in": "r²SCAN+rVV10", "starting_structure": "a calculated one from the Open Quantum Materials Database", "slab": {"atoms": 120, "thickness_A": 16.9, "surface_cell": {"a": 9.26, "b": 22.72, "gamma": 90.0}}}, "ground_state": {"method": "r²SCAN+rVV10", "program": "dft", "energy_above_hull_meV_per_atom": 0, "magnetic_order": "none"}, "notes_on_the_results": {"notes": ["More than 3.5 Å below the face, neighbouring atoms move 0.5 Å against each other as the slab relaxes, so it may no longer be a piece of this crystal. So its figures are unreliable, and none is given as a value."], "on_the_method": {"known_error": "None applies, since it gives no value."}}, "run_times": {"this_property": ["The learned potential PET-OMat, first guess at the structure, which DFT may not use (60 atoms): 8 s on 4 vCPUs (Intel Xeon).", "The learned potential PET-OMat, screening and relaxations of candidate slabs, 6 runs: from 10 s (at most 112 atoms) to 5.6 min (at most 129 atoms, 7 faces) on 16 vCPUs, summing to 11 min.", "r²SCAN+rVV10 relaxation in a fixed cell (120 atoms, 6 k-points, cell with vacuum, 7 steps): 5.0 min on 16 vCPUs (AMD EPYC).", "r²SCAN+rVV10 relaxation in a fixed cell, 2 runs (120 atoms, 8 k-points, cell with vacuum): 14 s (6 steps) and 16 s (7 steps) on one H100 GPU.", "r²SCAN+rVV10 single point, 5 runs: from 5 s (60 atoms, 150 k-points) to 12 s (120 atoms, 18 k-points, cell with vacuum) on one H100 GPU, summing to 38 s.", "r²SCAN+rVV10 single point (120 atoms, 18 k-points, cell with vacuum): 5.2 min on 16 vCPUs (AMD EPYC).", "r²SCAN+rVV10 relaxation in a fixed cell (120 atoms, 8 k-points, cell with vacuum, 6 steps): 5.3 min on 16 vCPUs (AMD EPYC).", "r²SCAN+rVV10 single point (120 atoms, 18 k-points, cell with vacuum): 4.5 min on 16 vCPUs (AMD EPYC).", "Together these used 8.4 vCPU-hours and 67 s of an H100.", "These runs were for 4 cuts of its faces together."]}}